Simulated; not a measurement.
{"formula": "Y3RhCu2", "space_group": "P4/mmm", "property": "relaxed structure and formation energy", "method": {"name": "r²SCAN", "program": "dft", "known_error": "On alloys and other crystals with few anions or none in our tests, it missed measured formation enthalpies by 0.05 eV per atom and volumes by 1.5% on average. Its competing phases and elements may have used any of our builds. Put on one zero, their energies agreed within 0.13 meV per atom in nine of ten, but about one magnetic run in fifty ended in another state."}, "notes": ["A learned potential took the relaxation's first steps, and DFT finished it. No distortion of lower symmetry was looked for, except any that an order of spins or orbitals brings, so the crystal may be unstable against one.", "The hull is built from a list of measured and predicted phases of these elements, in the same method. Most of those were relaxed by a learned potential and then loosely by DFT, which in a few left the potential's cell as it was.", "In our tests the cohesive energies of 22 transition metals missed by 0.4 eV per atom on average, and a compound carries its elements' errors in proportion.", "The states at the Fermi level are averaged over about 0.1 eV.", "A label such as Y1 counts that element's sites, in the structure's order.", "The formation energy is relative to hcp Y (ferromagnetic in r²SCAN, unlike the real metal; the moments lower that metal by about 40 meV per Y atom), fcc Rh and fcc Cu.", "Our list of phases has no other structure of this formula, so none was compared."], "values": {"formation_energy_eV_per_atom": -0.433, "energy_above_hull_meV_per_atom": 37, "cohesive_energy_eV_per_atom": 4.7, "band_gap_eV": 0.0, "states_at_fermi_level_per_eV_per_atom": 0.67, "unenhanced_sommerfeld_coefficient_mJ_per_K2_per_mol_of_atoms": 1.57, "density_g_per_cm3": 6.69, "volume_Å3_per_atom": 20.54, "magnetic_order": "none", "dimensions_of_bonding": 3, "is_polar": false, "nearest_neighbours_Å": {"Y–Rh": 2.96, "Y–Cu": 3.0}, "neighbours": {"Y1": "8 Cu at 3.00 Å and 6 Y (4 at 3.45 and 2 at 3.50 Å)", "Y2": "4 Rh at 2.96 Å, 4 Cu at 3.00 Å and 6 Y (1 at 3.37, 4 at 3.45 and 1 at 3.50 Å)", "Rh": "8 Y at 2.96 Å, 2 Cu at 3.43 Å and 4 Rh at 3.45 Å", "Cu": "8 Y at 3.00 Å, 1 Rh at 3.43 Å and 5 Cu (4 at 3.45 and 1 at 3.51 Å)"}, "lowest_mixture_of_other_formulas": [{"formula": "Y2RhCu", "space_group": "P2_1/m", "share_of_atoms": 0.667, "formation_energy_eV_per_atom": -0.583, "structure_is_from": "OQMD"}, {"formula": "YCu", "space_group": "Pnma", "share_of_atoms": 0.333, "formation_energy_eV_per_atom": -0.242, "structure_is_from": "the Materials Project"}], "energy_above_that_mixture_meV_per_atom": 37}, "structure": {"cell": {"a": 3.449, "c": 10.362}, "sites": [["Y", "1a", 0, 0, 0], ["Y", "2g", 0, 0, 0.3374], ["Rh", "1d", 0.5, 0.5, 0.5], ["Cu", "2h", 0.5, 0.5, 0.1694]], "relaxed_in": "r²SCAN", "before_relaxation": {"source": "a calculated one from the Alexandria database", "space_group": "P4/mmm", "cell": {"a": 3.479, "c": 10.404}, "sites": [["Y", "1a", 0, 0, 0], ["Y", "2g", 0, 0, 0.3388], ["Rh", "1d", 0.5, 0.5, 0.5], ["Cu", "2h", 0.5, 0.5, 0.1674]]}}, "notes_on_the_results": {"notes": ["No lower state came from starting with parallel or opposed spins. The first, coarse run had moments, which died in the relaxation."]}, "run_times": {"relaxation_and_ground_state": ["The learned potential PET-MAD, first guess at the structure, which DFT may not use (6 atoms): 9 s on 4 vCPUs (Intel Xeon).", "r²SCAN single point, 10 runs: from 5 s (6 atoms, 256 k-points, light settings) to 17 s (12 atoms, 128 k-points, spin-polarised, light settings) on 4 vCPUs (AMD EPYC), summing to 99 s.", "r²SCAN relaxation, 3 runs (6 atoms, 5 steps): from 4 s (726 k-points) to 15 s (324 k-points, spin-polarised) on 16 vCPUs, summing to 24 s.", "r²SCAN single point with band energies (6 atoms, 384 k-points, bands at 168 k-points): 12 s on 4 vCPUs (AMD EPYC).", "Together these used 14 vCPU-minutes."]}}